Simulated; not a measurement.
{"formula": "Ta2AlC", "space_group": "P6_3/mmc", "property": "surface energy and work function", "of": {"face": "(1 0 -1 0)", "termination": "half a plane of C, with Ta2Al at 0.89 Å beneath it as cut"}, "method": {"name": "r²SCAN on a slab", "program": "dft", "known_error": "In our r²SCAN tests, work functions were 0.2 eV too low on average and up to 0.7 (37 faces of 16 crystals), and five elements' mean surface energies within 21% of measurement; compounds' are untested."}, "notes": ["The surface stress is rough: in our test on one face of a metal, it went from 0.8 to 1.9 N/m with the mesh and the thickness.", "The cut leaves half of one plane on each side, and a face that ends in a whole plane can have very different values.", "The cut breaks 23.3 Ta–Ta (3.07 to 3.08 Å), 14.0 Ta–C (2.18 Å), 9.3 Al–Al (3.07 Å) and 9.3 Ta–Al (2.85 Å) bonds per nm², for the two new faces together.", "The slab is bare and stoichiometric. A learned potential (PET-OMat) chose its cut and starting positions, from which r²SCAN relaxed it. A reconstruction may have been missed, and no other thickness was tried.", "The values leave out spin–orbit coupling."], "structure": {"cell": {"a": 3.075, "c": 13.931}, "sites": [["Ta", "4f", "1/3", "2/3", 0.5904], ["Al", "2c", "1/3", "2/3", 0.25], ["C", "2a", 0, 0, 0]], "relaxed_in": "r²SCAN", "starting_structure": "a calculated one from the Materials Project", "slab": {"atoms": 64, "thickness_A": 10.7, "surface_cell": {"a": 6.15, "b": 13.93, "gamma": 90.0}}}, "values": {"surface_energy_J_per_m2": 2.87, "work_function_eV": 4.68, "tensile_surface_stress_averaged_over_directions_N_per_m": 1.6, "outer_atoms_move_out_from_slab_middle_A": {"C": -0.09}}, "ground_state": {"method": "r²SCAN", "program": "dft", "energy_above_hull_meV_per_atom": 5, "magnetic_order": "none"}, "notes_on_the_results": {"notes": ["Another cut of this face gives 3.01 J/m², as the mean of its two sides."]}, "run_times": {"this_property": ["The learned potential PET-OMat, screening and relaxations of candidate slabs, 3 runs (at most 112 atoms): from 55 s (1 face) to 2.4 min (13 faces) on 16 vCPUs (AMD EPYC), summing to 4.6 min.", "r²SCAN relaxation in a fixed cell (8 atoms, 144 k-points, cell with vacuum, 4 steps): 18 s on 4 vCPUs (AMD EPYC).", "r²SCAN relaxation in a fixed cell, 4 runs (cell with vacuum): from 1.9 min (32 atoms, 36 k-points, 5 steps) to 4.7 min (64 atoms, 18 k-points, 5 steps) on 16 vCPUs (AMD EPYC), summing to 13 min.", "r²SCAN single point, 4 runs (8 atoms): from 7 s (324 k-points, cell with vacuum) to 75 s (1,800 k-points) on 4 vCPUs (AMD EPYC), summing to 2.5 min.", "r²SCAN single point, 6 runs: from 28 s (16 atoms, 900 k-points) to 1.9 min (64 atoms, 36 k-points, cell with vacuum) on 16 vCPUs, summing to 6.3 min.", "Together these used 6.6 vCPU-hours.", "These runs were for 5 cuts of its faces together."]}}